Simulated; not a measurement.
{"formula": "HfZr2P2", "space_group": "P4/mbm", "property": "orbital make-up of the electronic states", "method": {"name": "r²SCAN, with Löwdin's projections of the states", "program": "our DFT code", "known_error": "In our tests on 61 crystals, our DFT code and VASP agreed within 0.05 eV on a centre and 1 point on a share nine times in ten, but another choice of orbitals often changes a share by 10 to 60% of itself, and typically moves a centre by 0.1 eV, or by 0.3 for an early metal's d and 0.7 for a metal's p."}, "notes": ["Our DFT code projects the states on free atoms' orbitals, made orthogonal by Löwdin's method, and our own script averages over energy, so counts and shares are approximate.", "A shell's centre is the mean energy of the middle 80% of its filled states, over all its element's atoms, and its marks are the means around their 10% and 90% points. Its count includes its share of the bonds, so a formally empty shell has one too.", "Energies are from the Fermi level, and states are counted down to −17 eV. A shell may have gaps between its marks, so its centre is a mean and needn't be a level. Weight in a distant band can pull a mark far out, and the centre too.", "Densities of states are of both spins, and are converged to about 5%, except beside narrow peaks and in dips. Those at the Fermi level are averaged over about 0.1 eV, so beside a steep edge they take in its tail.", "The rest of the states lies in shells that aren't named, such as most elements' outer s, or in no orbital, as between the atoms. Most metals' empty p shells aren't projected on, so their neighbours' counts and shares take in part of that weight.", "These states are calculated without spin–orbit coupling, which would split Hf 5d."], "caution": "The crystal's structure or ground state is in some doubt; see the notes after the results.", "structure": {"cell": {"a": 6.977, "c": 3.628}, "sites": [["Hf", "2a", 0, 0, 0], ["Zr", "4h", 0.1605, 0.6605, 0.5], ["P", "4g", 0.3583, 0.8583, 0]], "relaxed_in": "r²SCAN", "starting_structure": "a calculated one from the Alexandria database"}, "values": {"filled_shells": {"Hf 5d": {"electrons_per_atom": 3.1, "centre_eV": -2.48, "lower_mark_eV": -7.3, "upper_mark_eV": -0.6}, "Zr 4d": {"electrons_per_atom": 3.2, "centre_eV": -2.86, "lower_mark_eV": -7.7, "upper_mark_eV": -0.7}, "P 3p": {"electrons_per_atom": 3.7, "centre_eV": -4.58, "lower_mark_eV": -6.4, "upper_mark_eV": -2.6}}, "states_at_the_fermi_level_per_eV_per_atom": 0.26, "mean_states_per_eV_per_atom_in_ranges_from_the_fermi_level": {"−1.5 to 0 eV": 0.52, "−0.3 to 0 eV": 0.24, "0 to 0.3 eV": 0.52, "0 to 1.5 eV": 0.62}, "shares_at_the_fermi_level_percent": {"Zr 4d": 52, "Hf 5d": 30, "P 3p": 10, "the rest": 8}, "states_at_the_fermi_level_per_eV_per_atom_of_its_element": {"Hf 5d": 0.39, "Zr 4d": 0.34, "P 3p": 0.065}}, "ground_state": {"method": "r²SCAN", "program": "our DFT code", "energy_above_hull_meV_per_atom": 52, "magnetic_order": "none"}, "notes_on_the_results": {"notes": ["Within 1.5 eV of the Fermi level the density of states, per eV and atom and averaged over about 0.1 eV, is highest (1.01) at −1.10 eV. It stays above half of that from −1.28 to −0.63 eV. Within 1.5 eV of the Fermi level it is lowest (0.18) at the lower end of that range.", "The remaining notes are on the crystal's structure and ground state.", "The crystal lies 52 meV per atom above another structure of this formula, one from our own calculations in space group Pnma."]}, "run_times": {"this_property": ["Our DFT code, r²SCAN single point with density of states (10 atoms, 250 k-points, 1,800-point k-mesh for the density of states): 16 s on 16 vCPUs (AMD EPYC)."]}}